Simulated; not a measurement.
{"formula": "Pd7Cu3", "space_group": "C2/m", "property": "Bader charges", "method": {"name": "r²SCAN, with Bader's analysis of the density", "program": "our DFT code", "known_error": "In our tests on over 100 crystals, our DFT code's and VASP's mean charges of an element differed by 0.01 e in the median, and by about 0.3 e at most, in perchlorates, where our DFT code's match a calculation with all the electrons."}, "notes": ["A Bader charge is not an oxidation state: in a salt it's usually smaller, and in an alloy it also counts how the atoms share the space.", "Our own script averages the atoms' charges, and gives any maximum of the density on a bond between two like atoms of a non-metal or metalloid to those atoms.", "Electrons between the atoms, as in an electride, count as an atom's unless the density has a maximum there."], "values": {"mean_charges_e": {"Pd": -0.12, "Cu": 0.29}, "mean_basin_volumes_Å3": {"Pd": 15.2, "Cu": 11.2}}, "structure": {"cell": {"a": 13.875, "b": 3.81, "c": 5.402, "beta": 101.85}, "sites": [["Pd", "2a", 0, 0, 0], ["Pd", "4i", 0.2013, 0, 0.6082], ["Pd", "4i", 0.3962, 0, 0.1937], ["Pd", "4i", 0.4013, 0, 0.6959], ["Cu", "2c", 0, 0, 0.5], ["Cu", "4i", 0.2003, 0, 0.1005]], "relaxed_in": "r²SCAN", "starting_structure": "a calculated one from the Alexandria database"}, "ground_state": {"method": "r²SCAN", "program": "our DFT code", "energy_above_hull_meV_per_atom": 9, "magnetic_order": "none"}, "run_times": {"this_property": ["Our DFT code, r²SCAN single point with Bader charges (10 atoms, 675 k-points): 26 s on 16 vCPUs (AMD EPYC)."]}}